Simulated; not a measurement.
{"title": "Sn (second layer) + Ge (top layer) → Sn (top layer) + Ge (second layer), on H-covered Ge(001)-2×1", "sort": "direct exchange between the top two layers", "process": "epitaxy on Ge from the vapour, or its doping, pretreatment or contamination", "equation": "Sn (second layer) + Ge (top layer) → Sn (top layer) + Ge (second layer)", "surface": "H-covered Ge(001)-2×1: rows of dimers, eight to a cell. Each dangling bond bears H.", "series": [{"series": "direct exchange between the top two layers, as the dopant changes (crystal: Ge; face: (001)-2×1; cover: H)", "what_changes": "the dopant", "here": "Sn"}, {"series": "direct exchange between the top two layers, as the crystal changes (dopant: Sn; face: (001)-2×1; cover: H)", "what_changes": "the crystal", "here": "Ge"}, {"series": "direct exchange between the top two layers, as the cover changes (dopant: Sn; crystal: Ge; face: (001)-2×1)", "what_changes": "the cover", "here": "H"}], "method": {"slab": "The slab has 7 atomic layers, and was built at the bulk's r²SCAN+rVV10 lattice constants. Its lowest two layers are held, as is the underside's ending of H. The top's reconstruction and cover were chosen, and weren't tested against others. For this record DFT relaxed all but the 64 held atoms of the slab's 160 (SnGe₁₁₁H₄₈), in a periodic cell of 16.00 by 16.00 Å at 90° (2.56 nm²) that is 25 Å high.", "dft": "Plane-wave PAW DFT in our DFT code, with a cutoff of 510 eV (around which the plane waves fade out), the single k-point (0.25, 0.25), Gaussian smearing of 0.02 eV and a dipole correction. Structures were converged on r²SCAN+rVV10's own forces, to 0.03 eV/Å unless a doubt says otherwise, by our optimiser, in which a learned potential only chooses the next point. Each energy is then a single point with a search for lower electronic states, magnetic ones included. The values in HSE06-D3(BJ), rev-vdW-DF2 and RPBE are such single points on r²SCAN+rVV10's structures, and not those methods' own minima or saddles. RPBE has no dispersion term, so can put a state that dispersion binds, as it does a large adsorbed molecule, far too high.", "search": "Paths were searched with the potential PET-MAD (PET-MAD-S 1.6, learned from r²SCAN without spin), with D3(BJ) added. It relaxed 32 chains of images to 2 given ends, and found 15 paths, repeats included. 3 of the lowest paths were then tried in DFT. The record gives one that runs downhill from the gas if there is one, and otherwise the lowest, preferring those without side reactions. Each saddle has a negative curvature in DFT, and was followed down on both sides. A lower path, or another reaction altogether, may exist.", "clusters": "A value “on a cluster” is the slab's in HSE06-D3(BJ), plus the named method's less HSE06-D3(BJ)'s on H30Ge25Sn, which is cut from each structure around the reacting atoms, with H on its 24 cut bonds. A gas is its own cluster. Those runs are our DFT code's, all-electron and scalar-relativistic, with the functionals in x2c-TZVPPall with added diffuse functions, and with no counterpoise correction. Whatever the cluster leaves out, such as most of a molecule's binding by dispersion, stays the hybrid's. As a test of the cut, the change from r²SCAN+rVV10 to HSE06-D3(BJ) in the barrier differs by 0.07 eV between cluster and slab, or 3% of that value.", "zero_point_terms": "They are harmonic, from the vibrations of 10 atoms at and around the reacting bonds, with all the others held. Each is for r²SCAN+rVV10's own states, and needn't suit a method whose value is between others.", "warnings": "The optimiser's points go through the program's interface for dynamics, which can warn of a trajectory's energy whenever the search jumps to an unrelated structure. A real change of electronic state at a given structure shows against its single point, and is then listed as a doubt."}, "known_errors": ["This sort of step hasn't been checked against measurements. Where 17 of our saddles' energies from the gas were set against experiments, mostly for small molecules on silicon and metals, r²SCAN+rVV10 was off by 0.38 eV on average (70% of their mean size), and too low in 16. On the same structures the error was 0.30 eV (55%) in rev-vdW-DF2, 0.28 eV (51%) in RPBE.", "In 94 random steps of this kind, a second search with two to four times the tries found a path more than 0.1 eV lower, or one with no barrier, in 6, where barriers averaged 1.0 eV. Six slower ones hadn't ended, and neither search can find a mechanism that wasn't among its routes.", "On our structures, mostly of non-metals, VASP's single points repeated 133 of r²SCAN+rVV10's barriers to 0.008 eV on average (1% of their mean size), and 159 reaction energies to 0.012 eV (1%). A finer k-mesh moved such values by under 0.01 eV on average (under 1%), and by 0.17 eV at most.", "Energies are electronic ones, extrapolated to no smearing, with no zero-point, thermal or entropy terms and no spin–orbit coupling. They hold for this slab and coverage, and the slab's size wasn't varied for this case."], "reacting_bonds": {"site_and_mechanism": "the two bonded atoms swap places directly, with no adatom or vacancy to help"}, "outcome": "5 saddles were found on the path.", "values": [{"quantity": "barrier", "definition": "The energy of saddle 4 less that of the surface before the step. It's the path's largest rise from a minimum to a later saddle. In RPBE, another of the path's saddles or minima gives a larger value, which is the one given.", "eV": {"r²SCAN+rVV10": 2.73, "HSE06-D3(BJ)": 2.89, "rev-vdW-DF2": 2.13, "RPBE": 2.15, "ωB97M-V on a cluster": 3.3}, "agreement": "The slab's 3 methods with dispersion span 0.76 eV, or 28% of r²SCAN+rVV10's value.", "zero_point_term_to_add_eV": {"r²SCAN+rVV10": -0.1}}, {"quantity": "reverse barrier", "definition": "The energy of saddle 4 less that of the path's end. It's the largest such rise on the way back from the path's end. In RPBE, another of the path's saddles or minima gives a larger value, which is the one given.", "eV": {"r²SCAN+rVV10": 2.69, "HSE06-D3(BJ)": 2.85, "rev-vdW-DF2": 2.13, "RPBE": 2.17, "ωB97M-V on a cluster": 3.25}, "agreement": "The slab's 3 methods with dispersion span 0.72 eV, or 27% of r²SCAN+rVV10's value.", "zero_point_term_to_add_eV": {"r²SCAN+rVV10": -0.07}}, {"quantity": "reaction energy", "definition": "The energy of the path's end less that of the surface before the step. It's negative where the step releases energy. The product is the minimum in which this path ends, and may not be the lowest.", "eV": {"r²SCAN+rVV10": 0.04, "HSE06-D3(BJ)": 0.04, "rev-vdW-DF2": 0.0, "RPBE": -0.02, "ωB97M-V on a cluster": 0.05}, "agreement": "The slab's 3 methods with dispersion span 0.04 eV.", "zero_point_term_to_add_eV": {"r²SCAN+rVV10": -0.02}}], "rate_constants": {"about": "log₁₀ of rates in s⁻¹ over one saddle at one site, by harmonic transition-state theory. Each takes its method's energies, and r²SCAN+rVV10's quantum vibrations of the atoms that the zero-point terms cover, with those under 50 cm⁻¹ raised to that. The spread is that of the methods with dispersion. It isn't the whole error, since tunnelling, other paths, anharmonic motion and the other atoms' entropy are left out. None is given where a barrier is too low for the theory, or from a molecule that the method binds by under 3kT. They haven't been checked against measurements, and aren't rates of growth or etching.", "tables": [{"of": "From the surface before the step over saddle 4. In RPBE another saddle or minimum gives a larger rise, so there the step is probably slower.", "rates": [{"celsius": 300, "log10_per_second": {"r²SCAN+rVV10": -9.3, "HSE06-D3(BJ)": -10.7, "rev-vdW-DF2": -4.0, "RPBE": -2.9, "ωB97M-V on a cluster": -14.3}, "spread_in_decades": 10.3}, {"celsius": 400, "log10_per_second": {"r²SCAN+rVV10": -5.8, "HSE06-D3(BJ)": -7.0, "rev-vdW-DF2": -1.3, "RPBE": -0.3, "ωB97M-V on a cluster": -10.0}, "spread_in_decades": 8.7}, {"celsius": 500, "log10_per_second": {"r²SCAN+rVV10": -3.2, "HSE06-D3(BJ)": -4.2, "rev-vdW-DF2": 0.8, "RPBE": 1.6, "ωB97M-V on a cluster": -6.9}, "spread_in_decades": 7.7}]}, {"of": "Backwards from the path's end over saddle 4. In RPBE another saddle or minimum gives a larger rise, so there the step is probably slower.", "rates": [{"celsius": 300, "log10_per_second": {"r²SCAN+rVV10": -9.2, "HSE06-D3(BJ)": -10.6, "rev-vdW-DF2": -4.3, "RPBE": -3.3, "ωB97M-V on a cluster": -14.2}, "spread_in_decades": 9.9}, {"celsius": 400, "log10_per_second": {"r²SCAN+rVV10": -5.8, "HSE06-D3(BJ)": -6.9, "rev-vdW-DF2": -1.5, "RPBE": -0.7, "ωB97M-V on a cluster": -10.0}, "spread_in_decades": 8.5}, {"celsius": 500, "log10_per_second": {"r²SCAN+rVV10": -3.2, "HSE06-D3(BJ)": -4.2, "rev-vdW-DF2": 0.5, "RPBE": 1.2, "ωB97M-V on a cluster": -6.8}, "spread_in_decades": 7.3}]}]}, "states": {"about": "All of these are r²SCAN+rVV10's, unless a key names another method. An atom's number is its place in the cell, and a bonded neighbour is any atom within about 1.3 times the sum of the covalent radii, which at a saddle can be a mere contact. Energies count from the surface before the step, with any arriving gas far away. An imaginary wavenumber is from DFT's curvature along a direction that the optimiser's model gave, so its size is a lower limit. Stiff vibrations are the harmonic ones above 1300 cm⁻¹, of the atoms around the reacting bonds alone. Bader's charges are left out where their basins were doubtful, and on a slab with covalent bonds between like atoms, where their signs can mislead. Löwdin's are on another scale, and are too positive by the electrons that their orbitals miss, as their mean shows. A slab's gap and edges are those of the whole thin slab at its k-points, surface states and underside included, so they aren't the material's own. Those points omit Γ, so they can overstate even the slab's gap, and serve only to compare states. The dipole is the whole cell's, and is positive where its positive end is on top.", "in_order": [{"state": "the surface before the step", "is": "a minimum", "energy_eV": 0.0, "stiff_vibrations_per_cm": [2048, 2055, 2058], "bonded_neighbours_Å": {"Ge7": "H151 1.54, Ge19 2.44, Ge8 2.49, Sn23 2.60", "Sn23": "Ge11 2.60, Ge7 2.60, Ge39 2.62, Ge38 2.62"}, "loewdin_charges_e": {"Ge7": 0.03, "Sn23": 0.25, "mean of all atoms": 0.03}, "gap_eV": {"r²SCAN+rVV10": 1.78, "HSE06-D3(BJ)": 2.17}, "band_edges_from_the_vacuum_eV": {"r²SCAN+rVV10": {"highest_filled": -5.11, "lowest_empty": -3.32}, "HSE06-D3(BJ)": {"highest_filled": -5.28, "lowest_empty": -3.11}}, "dipole_e_Å": 0.2}, {"state": "the path's start", "is": "a minimum", "energy_eV": 0.0}, {"state": "saddle 1", "is": "a saddle", "energy_eV": 2.33, "imaginary_wavenumber_per_cm": 162, "stiff_vibrations_per_cm": [1883, 2007, 2053], "bonded_neighbours_Å": {"Ge7": "H151 1.57, Ge19 2.46, Ge8 2.46, Ge39 2.78, Sn23 2.86", "Sn23": "Ge38 2.69, Ge11 2.70, Ge7 2.86"}, "loewdin_charges_e": {"Ge7": -0.01, "Sn23": 0.24, "mean of all atoms": 0.03}, "gap_eV": {"r²SCAN+rVV10": 0.87, "HSE06-D3(BJ)": 1.22}, "dipole_e_Å": 0.16, "other_bonds_since_the_reactants": "Ge7–Ge39 formed, and Sn23–Ge39 parted"}, {"state": "intermediate 1", "is": "a minimum", "energy_eV": 2.1, "other_bonds_since_the_reactants": "Ge7–Ge39 and Sn23–H151 formed, and Ge7–Sn23 and Sn23–Ge39 parted"}, {"state": "saddle 2", "is": "a saddle", "energy_eV": 2.5, "imaginary_wavenumber_per_cm": 403, "stiff_vibrations_per_cm": [1784, 1997, 2035], "bonded_neighbours_Å": {"Ge7": "H151 1.60, Ge19 2.51, Ge39 2.57, Ge8 2.68, Sn23 2.73", "Sn23": "Ge11 2.72, Ge7 2.73, Ge38 2.76"}, "loewdin_charges_e": {"Ge7": -0.02, "Sn23": 0.18, "mean of all atoms": 0.03}, "gap_eV": {"r²SCAN+rVV10": 1.1, "HSE06-D3(BJ)": 1.44}, "dipole_e_Å": 0.18, "other_bonds_since_the_reactants": "Ge7–Ge39 formed, and Sn23–Ge39 parted"}, {"state": "intermediate 2", "is": "a minimum", "energy_eV": 1.64, "other_bonds_since_the_reactants": "Ge7–Ge38, Ge7–Ge39 and Ge8–H151 formed, and Ge7–Ge8, Ge7–H151, Sn23–Ge38 and Sn23–Ge39 parted"}, {"state": "saddle 3", "is": "a saddle", "energy_eV": 1.7, "imaginary_wavenumber_per_cm": 21, "stiff_vibrations_per_cm": [1994, 1997, 2074], "bonded_neighbours_Å": {"Ge7": "Ge39 2.52, Ge38 2.54, Ge19 2.67, Sn23 2.65", "Sn23": "Ge7 2.65, Ge11 2.66"}, "loewdin_charges_e": {"Ge7": -0.07, "Sn23": 0.31, "mean of all atoms": 0.03}, "gap_eV": {"r²SCAN+rVV10": 0.98, "HSE06-D3(BJ)": 1.38}, "dipole_e_Å": 0.2, "other_bonds_since_the_reactants": "Ge7–Ge38, Ge7–Ge39 and Ge8–H151 formed, and Ge7–Ge8, Ge7–H151, Sn23–Ge38 and Sn23–Ge39 parted"}, {"state": "intermediate 3", "is": "a minimum", "energy_eV": 1.68, "other_bonds_since_the_reactants": "Ge7–Ge38, Ge7–Ge39 and Ge8–H151 formed, and Ge7–Ge8, Ge7–H151, Sn23–Ge38 and Sn23–Ge39 parted"}, {"state": "saddle 4", "is": "a saddle", "energy_eV": 2.73, "imaginary_wavenumber_per_cm": 516, "stiff_vibrations_per_cm": [1713, 1979, 2027], "bonded_neighbours_Å": {"Ge7": "Ge38 2.52, Ge39 2.54, Ge19 2.62, Sn23 2.59", "Sn23": "H151 1.75, Ge7 2.59, Ge11 2.66"}, "loewdin_charges_e": {"Ge7": -0.03, "Sn23": 0.3, "mean of all atoms": 0.03}, "gap_eV": {"r²SCAN+rVV10": 1.13, "HSE06-D3(BJ)": 1.43}, "dipole_e_Å": 0.19, "other_bonds_since_the_reactants": "Ge7–Ge38, Ge7–Ge39 and Sn23–H151 formed, and Ge7–Ge8, Ge7–H151, Sn23–Ge38 and Sn23–Ge39 parted"}, {"state": "intermediate 4", "is": "a minimum", "energy_eV": 1.83, "other_bonds_since_the_reactants": "Ge7–Ge38, Ge7–Ge39, Ge8–Sn23 and Sn23–H151 formed, and Ge7–Ge8, Ge7–H151, Sn23–Ge38 and Sn23–Ge39 parted"}, {"state": "saddle 5", "is": "a saddle", "energy_eV": 2.53, "imaginary_wavenumber_per_cm": 107, "stiff_vibrations_per_cm": [1859, 1997, 2040], "bonded_neighbours_Å": {"Ge7": "Ge38 2.44, Ge39 2.45, Sn23 2.52", "Sn23": "H151 1.72, Ge7 2.52, Ge8 2.70, Ge11 2.87"}, "loewdin_charges_e": {"Ge7": 0.08, "Sn23": 0.44, "mean of all atoms": 0.03}, "gap_eV": {"r²SCAN+rVV10": 0.75, "HSE06-D3(BJ)": 1.04}, "dipole_e_Å": 0.21, "other_bonds_since_the_reactants": "Ge7–Ge38, Ge7–Ge39, Ge8–Sn23 and Sn23–H151 formed, and Ge7–Ge8, Ge7–Ge19, Ge7–H151, Sn23–Ge38 and Sn23–Ge39 parted"}, {"state": "the path's end", "is": "a minimum", "energy_eV": 0.04, "stiff_vibrations_per_cm": [1851, 2051, 2052], "bonded_neighbours_Å": {"Ge7": "Ge11 2.44, Ge39 2.45, Ge38 2.47, Sn23 2.61", "Sn23": "H151 1.72, Ge19 2.61, Ge7 2.61, Ge8 2.67"}, "loewdin_charges_e": {"Ge7": -0.06, "Sn23": 0.34, "mean of all atoms": 0.03}, "gap_eV": {"r²SCAN+rVV10": 1.78, "HSE06-D3(BJ)": 2.17}, "dipole_e_Å": 0.19, "other_bonds_since_the_reactants": "Ge7–Ge11, Ge7–Ge38, Ge7–Ge39, Ge8–Sn23, Ge19–Sn23 and Sn23–H151 formed, and Ge7–Ge8, Ge7–Ge19, Ge7–H151, Ge11–Sn23, Sn23–Ge38 and Sn23–Ge39 parted"}]}, "structures": {"about": "Positions in Å of the reacting groups and the atoms that hold them, with the vacuum along +z. The slab is periodic in its plane, so two bonded atoms may be printed a cell apart. The minima and saddles are r²SCAN+rVV10's.", "the path's start": "Ge7 8.82 3.85 15.48; Ge8 11.31 3.97 15.36; Ge11 8.83 8.15 15.48; Ge19 8.14 1.97 14.09; Sn23 8.04 6.00 14.25; Ge38 5.88 6.00 12.75; Ge39 10.02 6.00 12.53; H151 8.36 3.71 16.94", "saddle 1": "Ge7 9.13 4.19 14.84; Ge8 11.55 3.95 15.25; Ge11 8.79 8.16 15.52; Ge19 8.18 2.06 14.03; Sn23 7.05 6.11 15.25; Ge38 6.03 6.07 12.75; Ge39 10.00 5.81 12.76; H151 8.74 4.58 16.31", "saddle 2": "Ge7 8.88 4.47 14.49; Ge8 11.42 4.00 15.20; Ge11 8.74 8.16 15.56; Ge19 8.18 2.12 13.97; Sn23 6.94 6.13 15.47; Ge38 6.03 6.07 12.87; Ge39 10.09 5.79 12.65; H151 9.48 4.84 15.93", "saddle 3": "Ge7 8.04 5.07 14.09; Ge8 11.86 4.05 15.45; Ge11 8.93 8.39 15.82; Ge19 8.07 2.41 13.92; Sn23 7.82 6.07 16.54; Ge38 6.02 5.86 12.78; Ge39 9.94 5.89 12.64; H151 10.54 4.04 16.26", "saddle 4": "Ge7 8.05 4.93 13.96; Ge8 11.34 4.23 15.53; Ge11 9.17 8.37 15.90; Ge19 8.05 2.32 13.86; Sn23 8.51 5.83 16.35; Ge38 6.01 5.85 12.80; Ge39 9.97 5.91 12.61; H151 9.59 4.82 17.29", "saddle 5": "Ge7 8.00 5.66 13.82; Ge8 11.51 4.19 15.44; Ge11 9.12 7.99 15.74; Ge19 8.03 2.27 14.27; Sn23 9.05 5.14 16.05; Ge38 5.87 5.96 12.67; Ge39 10.04 6.01 12.51; H151 8.07 4.70 17.39", "the path's end": "Ge7 8.09 6.07 14.08; Ge8 11.39 4.00 15.39; Ge11 8.76 8.05 15.33; Ge19 8.09 1.93 14.08; Sn23 8.73 4.00 15.54; Ge38 5.99 6.01 12.78; Ge39 10.00 5.99 12.54; H151 8.13 4.00 17.15"}, "run_times": ["r²SCAN+rVV10 relaxation in our DFT code, with the learned potential PET-MAD choosing the steps, 4 runs (160 atoms): 158 to 247 s each on 16 vCPUs (AMD EPYC).", "r²SCAN+rVV10 single point in our DFT code, with a search for lower electronic states, 15 runs (160 atoms): 198 to 538 s each on 16 vCPUs (AMD EPYC, Intel Xeon).", "search for the step's paths with the learned potential PET-MAD and D3(BJ) (160 atoms): 8,407 s on 16 vCPUs (Intel Xeon).", "r²SCAN+rVV10 search for saddles and their ends in our DFT code, with the learned potential PET-MAD choosing the steps (160 atoms): 21,947 s on 16 vCPUs (AMD EPYC).", "rev-vdW-DF2 single point in our DFT code, with a search for lower electronic states (160 atoms): 184 s on 16 vCPUs (AMD EPYC).", "RPBE single point in our DFT code, with a search for lower electronic states (160 atoms): 143 s on 16 vCPUs (AMD EPYC).", "HSE06-D3(BJ) single point in our DFT code, with a search for lower electronic states (160 atoms): 33 s on one H200.", "rev-vdW-DF2 single points on 6 structures in our DFT code, with a search for lower electronic states (160 atoms): 1,058 s on 16 vCPUs (AMD EPYC).", "RPBE single points on 6 structures in our DFT code, with a search for lower electronic states (160 atoms): 1,009 s on 16 vCPUs (AMD EPYC).", "HSE06-D3(BJ) single points on 6 structures in our DFT code, with a search for lower electronic states (160 atoms): 200 s on one H200.", "r²SCAN+rVV10 force constants by finite differences in our DFT code, 7 runs (160 atoms): 1,215 to 2,038 s each on 16 vCPUs (AMD EPYC).", "single points of a molecule or a capped cluster in HSE06-D3(BJ), ωB97M-V, r²SCAN+rVV10, in a triple-zeta basis, in our DFT code, 7 runs (56 atoms): 121 to 207 s each on 16 vCPUs (AMD EPYC)."]}